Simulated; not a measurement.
{"formula": "Pd2AgAl8", "space_group": "C2/m", "property": "optical response and colour of a metal", "method": {"name": "r²SCAN", "program": "dft", "known_error": "In our tests on 21 metals, its reflectance near 633 nm missed the measured one by 4 percentage points in the median, but by 19 to 28 in copper, TiN and AuAl₂, and in an earlier test by 38 in VN."}, "notes": ["The spectrum is that of independent particles, without local fields or spin–orbit coupling. The free electrons' damping isn't calculated, but taken as 0.1 eV. The transitions between bands are smeared by 0.1 eV, and their lifetimes, which would smooth peaks and dips, are left out.", "A reflectance is a flat surface's at normal incidence, and the colour is that of its mirror reflection in daylight. They and ε are means over polarisations. The film is free-standing and has that mean ε, and the sunlight is AM1.5G. The sphere is far smaller than the wavelength, and a value for a range is a mean over photon energy.", "The lowest plasmon is taken as the first energy at which ε₁ rises through zero with an ε₂ under 2, or under 5 if that zero is sharp. The strongest peak of energy loss can lie far higher. Over 8 eV ε₁ often grazes zero, so the plasmon can be many eV wide, and another zero could have counted. Its energy hasn't been tested against measurement."], "values": {"unscreened_plasma_energy_of_free_electrons_eV": 5.25, "least_unscreened_plasma_energy_over_polarisations_eV": 5.02, "polarisation_of_plasmon_and_onset": "none, as they are those of the mean ε", "lowest_plasmon_eV": 16.85, "interband_onset_eV": null, "reflectance_percent": {"450 nm": 68, "550 nm": 65, "633 nm": 63, "650 nm": 63}, "permittivity_at_633_nm": {"ε1": -2.8, "ε2": 34}, "interband_ε2": {"0.5 eV": 60, "0.75 eV": 49, "1 eV": 43, "1.25 eV": 34, "1.5 eV": 36, "2 eV": 33, "3 eV": 21, "5 eV": 4.8}, "plasmonic_quality_−ε1/ε2_at_633_nm": 0.08, "colour_CIELAB": {"L*": 84, "a*": -1, "b*": -2, "C*": 2}, "sunlight_absorbed_by_an_opaque_piece_percent": 34, "daylight_through_a_10_nm_film_percent": 12, "width_of_hyperbolic_range_eV": 0.0, "absorption_of_a_small_sphere_in_water_um2_per_um3": {"400 to 700 nm": 8.7, "700 to 1350 nm": 3.8}, "mean_interband_ε2_from_800_to_2500_nm": 43}, "structure": {"cell": {"a": 7.009, "b": 14.138, "c": 4.82, "beta": 132.55}, "sites": [["Pd", "4g", 0, 0.3401, 0], ["Ag", "2a", 0, 0, 0], ["Al", "4h", 0, 0.102, 0.5], ["Al", "4i", 0.4499, 0, 0.7004], ["Al", "8j", 0.2475, 0.3181, 0.7516]], "relaxed_in": "r²SCAN", "starting_structure": "a calculated one from the Alexandria database"}, "ground_state": {"method": "r²SCAN", "program": "dft", "energy_above_hull_meV_per_atom": 54, "magnetic_order": "none"}, "notes_on_the_results": {"notes": ["The free electrons' plasma energy is 5.25 eV (5.5 along b, 5.2 at 11° from c and 5.0 at 53° from a). The mean ε₁ first rises through zero at 1.32 eV, but with an ε₂ of 35 that is too damped to count as a plasmon. The lowest zero that is sharp, or has little loss, is the plasmon at 16.85 eV.", "The mean ε₂ of the transitions between bands is already over 1 at 0.3 eV, the lowest energy that is looked at, so no onset is given. A clear window, in which it stays under 1 just above the plasmon, is looked for only where the plasmon lies under 5 eV.", "At 633 nm, by axis, ε is −13 + 37i at 9° from c, 1.3 + 28i nearly perpendicular to the bc plane and 2.9 + 37i along b. Depending on the polarisation, the reflectance runs from 58 to 69%, a contrast of 11 points.", "The absorption of a small sphere of it in water has no strong, clear peak between 0.5 and 5 eV, but rises to 95 μm² per μm³ by 5 eV. The sphere's plasmon needs ε₁ near −3.5 and a small ε₂.", "From 1.60 eV to 2.28 eV, ε₁ is negative for one polarisation and positive for another, and that is the widest of several such stretches. But to count as hyperbolic it has to be larger in size than ε₂ in both, and no such range is 0.05 eV wide. Within that stretch it comes nearest at 1.76 eV, where ε is −10 + 45i at 10° from c and 4.6 + 34i along b."]}, "run_times": {"this_property": ["r²SCAN single point with independent-particle optics (11 atoms, 336 k-points, 168-point k-mesh for the optics, 105 bands, k·p interpolation between the k-points): 36 s on 16 vCPUs (AMD EPYC)."]}}